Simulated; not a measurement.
{"material": "amorphous Si₇₈Al₂₂ oxide", "family": "silicate glasses and oxynitrides", "design": {"base": "Si", "second": "Al", "second_percent": 22, "third": null, "third_percent": 0, "fourth": null, "fourth_percent": 0, "nitrogen": 0}, "nominal_atomic_percent": {"Al": 7.61, "O": 65.4, "Si": 26.99}, "method": "One cell of this glass, which learned potentials quenched from the melt and DFT then relaxed. One cell's values scatter about the glass's. Springs kept the hot anions from pairing. So fast a quench leaves more disorder than a real glass has, and the composition may really crystallise or unmix. VASP then calculated the cells in r²SCAN+rVV10 at one k-point, without spin. A cell counts as relaxed if no force is over 0.15 eV/Å. A learned potential proposes how the ions follow a strain or a field, and directions in which it slides are pinned. That can leave one cell's modulus a fifth too high. The moduli are Voigt's averages, an upper bound. Neighbours are counted within 1.32 times the cation's usual distance to its three nearest anions, and their means are over the cations. The mean bond length averages each kind of bond's median. The formation energy is from the elements' crystals and molecules, whose runs had their own cutoff and k-meshes, with no correction. The electrons' responses are plain r²SCAN's. The spectrum is of independent electrons on a finer mesh, with the empty bands raised by HSE06's shift. Tauc's line is fitted where α is 30,000 to 200,000 per cm, and no gap is given where it ends well below the cells' lowest transitions. The index is at 633 nm, from ε∞ in a finite field, with that spectrum's dispersion.", "check_against_measurements": {"summary": "Against measurements on dense films and bulk glasses of oxides and oxynitrides, this method's mean error, and its root-mean-square error in a change, were: density 1% low and 5% (45 cases); Young's modulus 18% low and 21% (29 cases); index 1% high and 3% (34 cases); dielectric constant κ 3% low and 37% (76 cases); Tauc gap 13% low and 23% (31 cases, and 1 with no value). Over amorphous materials of all sorts, they were 1% high and 2% for 50 bond lengths, and 1% high and 13% for 53 coordination numbers. No formation energy or thermal conductivity was compared.", "properties": {"density": {"bar": "met", "least_change_taken_as_resolved": "12%"}, "Young's modulus": {"bar": "missed, with an error in a change of 21% (23% among films), against a bar of 11% and 64% for predicting no change", "least_change_taken_as_resolved": "26%"}, "refractive index": {"bar": "missed, with an error in a change of 4.1% among films, against a bar of 3.5% and 19% for predicting no change", "least_change_taken_as_resolved": "7%"}, "dielectric constant κ": {"bar": "missed, with an error in a change of 37% (45% among films), against a bar of 15% and 90% for predicting no change", "least_change_taken_as_resolved": "57%"}, "Tauc gap": {"bar": "missed, with an error in a change of 23%, against a bar of 9% and 39% for predicting no change", "least_change_taken_as_resolved": "26%"}, "mean bond length": {"bar": "missed, with an error in a change of 2.7% among films, against a bar of 2% and 22% for predicting no change", "least_change_taken_as_resolved": "4%"}, "mean coordination number": {"bar": "missed, with an error in a change of 13% (15% among films), against a bar of 10% and 69% for predicting no change", "least_change_taken_as_resolved": "17%"}}}, "atoms_in_the_cell": {"Al": 8, "O": 66, "Si": 27}, "density_g_per_cm3": 2.315, "youngs_modulus_gpa": 79.189, "mean_coordination": 4.029, "mean_bond_length_angstrom": 1.649, "formation_energy_ev_per_atom": -2.979, "static_dielectric_constant": 4.276, "refractive_index": 1.49, "tauc_gap_ev": 7.041, "bulk_modulus_gpa": 51.954, "shear_modulus_gpa": 31.778, "electronic_dielectric_constant": 2.195, "hse06_gap_between_levels_at_gamma_ev": 6.36, "failures": [], "structure_from_the_learned_potential": {"cubic_cell_side_angstrom": 11.348, "positions_angstrom": {"Al": [[7.098, 10.232, 3.455], [1.221, 10.771, 9.48], [5.797, 10.881, 0.4], [9.255, 5.94, 3.028], [3.805, 2.677, 6.679], [4.352, 7.818, 11.114], [10.204, 8.061, 0.916], [3.028, 0.995, 4.666]], "O": [[7.909, 5.037, 5.412], [3.527, 4.864, 9.341], [5.645, 10.678, 8.509], [9.312, 4.159, 7.411], [1.248, 9.091, 9.057], [3.53, 2.74, 1.506], [9.627, 6.395, 1.349], [11.082, 1.883, 0.392], [4.192, 7.464, 9.437], [6.403, 5.732, 9.753], [1.72, 6.569, 9.526], [10.577, 8.813, 4.976], [8.773, 8.774, 0.312], [6.986, 2.747, 4.654], [10.223, 4.315, 0.015], [0.095, 2.759, 6.933], [2.516, 8.383, 11.338], [3.543, 2.443, 10.317], [9.252, 0.002, 0.874], [1.257, 7.423, 5.635], [3.051, 6.452, 7.246], [9.433, 1.108, 9.851], [10.703, 8.752, 2.375], [1.064, 0.602, 8.226], [5.211, 6.533, 0.556], [10.136, 6.531, 6.393], [5.41, 3.848, 0.115], [7.59, 5.046, 0.58], [7.087, 8.291, 9.252], [4.521, 9.592, 0.408], [1.033, 3.648, 1.695], [2.357, 3.015, 8.068], [8.9, 6.344, 10.094], [2.165, 10.527, 1.657], [5.237, 1.123, 0.485], [2.926, 3.912, 3.667], [11.316, 10.843, 10.674], [1.231, 3.687, 10.39], [2.678, 10.971, 10.447], [10.672, 6.331, 3.947], [5.986, 6.889, 5.565], [2.323, 1.697, 6.098], [4.119, 4.195, 5.994], [6.478, 0.703, 6.347], [3.924, 8.472, 5.854], [6.925, 10.198, 1.67], [1.982, 1.512, 3.189], [7.093, 1.49, 8.753], [3.305, 6.278, 4.599], [8.265, 10.498, 8.228], [8.785, 4.228, 3.097], [8.812, 10.208, 3.67], [0.068, 10.933, 3.439], [5.515, 5.013, 3.885], [7.153, 10.658, 10.681], [7.875, 6.369, 7.683], [7.707, 6.686, 3.453], [6.474, 9.017, 6.834], [6.384, 0.441, 3.677], [4.63, 1.766, 7.851], [4.544, 1.755, 5.031], [6.001, 9.165, 4.259], [9.553, 2.863, 5.187], [9.262, 1.403, 7.327], [11.345, 7.711, 11.07], [2.622, 10.743, 4.232]], "Si": [[6.882, 9.604, 8.28], [1.601, 11.114, 3.047], [11.036, 7.273, 5.199], [8.514, 0.723, 8.599], [6.155, 1.371, 4.91], [5.894, 0.824, 7.887], [3.179, 6.378, 8.832], [9.858, 2.763, 6.768], [8.154, 10.199, 0.523], [2.882, 9.999, 0.313], [8.328, 3.587, 4.462], [5.561, 8.474, 5.618], [10.288, 0.607, 11.129], [1.246, 7.959, 10.171], [7.558, 6.732, 9.222], [8.896, 5.581, 6.761], [3.992, 4.828, 4.532], [4.517, 2.513, 0.254], [2.643, 3.545, 9.605], [6.093, 5.298, 11.301], [9.081, 5.465, 0.105], [0.2, 3.415, 0.281], [2.314, 3.026, 2.469], [2.857, 7.222, 5.839], [6.687, 6.002, 4.455], [10.311, 9.68, 3.612], [1.336, 1.894, 7.398]]}}, "structure_relaxed_by_dft": {"cubic_cell_side_angstrom": 11.334, "positions_angstrom": {"Al": [[7.083, 10.216, 3.45], [1.215, 10.756, 9.462], [5.787, 10.857, 0.413], [9.244, 5.94, 3.018], [3.8, 2.683, 6.672], [4.338, 7.807, 11.116], [10.193, 8.046, 0.911], [3.024, 1.002, 4.661]], "O": [[7.902, 5.038, 5.393], [3.539, 4.858, 9.347], [5.639, 10.669, 8.499], [9.278, 4.151, 7.402], [1.237, 9.079, 9.03], [3.503, 2.729, 1.499], [9.613, 6.388, 1.341], [11.077, 1.875, 0.398], [4.194, 7.463, 9.435], [6.386, 5.712, 9.741], [1.725, 6.556, 9.51], [10.572, 8.806, 4.973], [8.759, 8.755, 0.312], [6.985, 2.746, 4.664], [10.212, 4.306, 0.011], [0.099, 2.78, 6.929], [2.505, 8.374, 11.313], [3.548, 2.424, 10.297], [9.237, 0.0, 0.877], [1.257, 7.402, 5.639], [3.065, 6.431, 7.239], [9.437, 1.102, 9.836], [10.69, 8.748, 2.367], [1.054, 0.618, 8.23], [5.195, 6.518, 0.565], [10.113, 6.527, 6.386], [5.401, 3.833, 0.127], [7.579, 5.034, 0.582], [7.074, 8.278, 9.247], [4.509, 9.575, 0.409], [1.02, 3.662, 1.701], [2.365, 3.019, 8.055], [8.884, 6.326, 10.074], [2.158, 10.516, 1.653], [5.224, 1.11, 0.507], [2.926, 3.908, 3.666], [11.311, 10.816, 10.675], [1.237, 3.672, 10.378], [2.674, 10.96, 10.423], [10.658, 6.325, 3.94], [5.981, 6.878, 5.563], [2.32, 1.695, 6.091], [4.13, 4.196, 5.987], [6.474, 0.695, 6.334], [3.919, 8.466, 5.864], [6.913, 10.174, 1.672], [1.972, 1.513, 3.187], [7.094, 1.495, 8.738], [3.314, 6.283, 4.588], [8.259, 10.484, 8.22], [8.774, 4.232, 3.078], [8.794, 10.19, 3.671], [0.065, 10.924, 3.445], [5.516, 5.01, 3.864], [7.138, 10.645, 10.671], [7.846, 6.363, 7.665], [7.705, 6.696, 3.447], [6.471, 9.008, 6.827], [6.373, 0.442, 3.664], [4.632, 1.775, 7.838], [4.537, 1.76, 5.023], [5.986, 9.149, 4.252], [9.559, 2.881, 5.169], [9.257, 1.402, 7.304], [11.326, 7.694, 11.048], [2.629, 10.733, 4.225]], "Si": [[6.876, 9.591, 8.277], [1.597, 11.104, 3.045], [11.025, 7.262, 5.198], [8.517, 0.725, 8.583], [6.148, 1.372, 4.9], [5.891, 0.828, 7.874], [3.19, 6.369, 8.826], [9.848, 2.768, 6.753], [8.141, 10.181, 0.525], [2.872, 9.989, 0.306], [8.322, 3.586, 4.443], [5.554, 8.462, 5.619], [10.282, 0.6, 11.122], [1.239, 7.946, 10.145], [7.538, 6.718, 9.207], [8.874, 5.577, 6.752], [3.996, 4.828, 4.524], [4.505, 2.5, 0.26], [2.652, 3.538, 9.596], [6.08, 5.281, 11.292], [9.067, 5.452, 0.102], [0.203, 3.409, 0.282], [2.3, 3.031, 2.471], [2.857, 7.212, 5.84], [6.682, 6.003, 4.443], [10.297, 9.67, 3.61], [1.334, 1.903, 7.389]]}}, "run_times": ["melt and quench on the learned potential PET-MAD-S 1.6, 2 runs (101 to 104 atoms): 3,274 to 3,720 s each on 4 vCPUs (Intel Xeon).", "r²SCAN+rVV10 relaxation in VASP, 6 runs (101 to 104 atoms): 225 to 570 s each on 16 vCPUs (AMD EPYC, Intel Xeon).", "r²SCAN response to a field in VASP, 4 runs (101 to 104 atoms): 794 to 2,216 s each on 16 vCPUs (AMD EPYC, Intel Xeon).", "r²SCAN response to a field in VASP (again, by damped steps, as the Born charges had missed their sum rule), 3 runs (101 to 104 atoms): 963 to 2,648 s each on 16 vCPUs (AMD EPYC, Intel Xeon).", "r²SCAN+rVV10 force constants in VASP, 4 runs (101 to 104 atoms): 463 to 755 s each on 16 vCPUs (AMD EPYC, Intel Xeon).", "r²SCAN+rVV10 elastic constants in VASP, 6 runs (101 to 104 atoms): 578 to 1,223 s each on 16 vCPUs (AMD EPYC, Intel Xeon).", "HSE06 levels in VASP, 4 runs (101 to 104 atoms): 112 to 204 s each on 16 vCPUs (AMD EPYC, Intel Xeon).", "r²SCAN optical spectrum in VASP, 4 runs (101 to 104 atoms): 370 to 792 s each on 16 vCPUs (AMD EPYC, Intel Xeon).", "melt and quench on the learned potential PET-MAD-S 1.6 (with VASP's single points, to correct its pressure), 4 runs (101 to 104 atoms): 5,660 to 9,640 s each on 4 vCPUs (AMD EPYC)."]}